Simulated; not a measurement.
{"formula": "C17H17NO4Zn", "space_group": "C2", "property": "point defect", "of": {"defect": "C vacancy", "site": ["C", "4c", 0.0239, 0.7485, 0.279]}, "method": {"name": "r²SCAN+rVV10 supercell at one k-point, searched from several starting structures in PBEsol, corrected for its size, and set against HSE06's band edges", "program": "VASP 6.6.1, with our DFT code for the band edges and the permittivity, and pydefect 0.10.1 for the correction"}, "notes": ["The remaining notes are on the crystal's structure and ground state.", "The gap in r²SCAN+rVV10 is typically 20 to 30% too narrow, by our tests."], "caution": "Some of these results are doubtful; see the notes after them.", "structure": {"cell": {"a": 32.761, "b": 6.404, "c": 7.316, "beta": 90.54}, "sites": [["N", "4c", 0.1713, -0.0063, 0.1531], ["H", "4c", -0.0089, 0.7253, 0.2815], ["H", "4c", 0.0201, 0.0431, 0.1388], ["H", "4c", 0.0181, 0.3895, 0.7997], ["H", "4c", 0.0361, 0.064, 0.634], ["H", "4c", 0.038, 0.46, 0.4181], ["H", "4c", 0.072, 0.5922, 0.9595], ["H", "4c", 0.0937, 0.0997, 0.1354], ["H", "4c", 0.1065, 0.9314, 0.6452], ["H", "4c", 0.1123, 0.515, 0.4131], ["H", "4c", 0.1435, 0.4611, 0.9633], ["H", "4c", 0.1456, 0.813, 0.9369], ["H", "4c", 0.1568, 0.1338, 0.1605], ["H", "4c", 0.1623, 0.9002, 0.422], ["H", "4c", 0.17, 0.6964, 0.2669], ["H", "4c", 0.1818, 0.0299, 0.695], ["H", "4c", 0.1941, 0.2114, 0.8677], ["H", "4c", 0.2026, 0.5557, 0.514], ["Zn", "4c", 0.2328, 0.0557, 0.2352], ["C", "4c", 0.0239, 0.7485, 0.279], ["C", "4c", 0.0401, 0.927, 0.1997], ["C", "4c", 0.0494, 0.3346, 0.7994], ["C", "4c", 0.0501, 0.6005, 0.3557], ["C", "4c", 0.0593, 0.1509, 0.7083], ["C", "4c", 0.0821, 0.9585, 0.198], ["C", "4c", 0.0796, 0.4479, 0.8897], ["C", "4c", 0.0921, 0.6313, 0.3529], ["C", "4c", 0.0992, 0.0775, 0.7128], ["C", "4c", 0.1085, 0.8112, 0.2742], ["C", "4c", 0.1196, 0.3744, 0.8926], ["C", "4c", 0.1297, 0.187, 0.8067], ["C", "4c", 0.1541, 0.8453, 0.2847], ["C", "4c", 0.1716, 0.0945, 0.8252], ["C", "4c", 0.1718, 0.9145, 0.9654], ["C", "4c", 0.2106, 0.7873, 0.9394], ["C", "4c", 0.2212, 0.4267, 0.4618], ["O", "4c", 0.207, 0.3258, 0.3283], ["O", "4c", 0.2103, 0.6599, 0.8086], ["O", "4c", 0.2409, 0.8207, 0.0415], ["O", "4c", 0.2451, 0.8898, 0.4597]], "relaxed_in": "r²SCAN+rVV10", "starting_structure": "a measured one from the Crystallography Open Database"}, "values": {"host_band_gap_eV": 5.15, "stable_charges": [0], "transition_levels": [], "formation_energy_with_fermi_level_at_valence_band_top_eV": {"0": 0.76, "-1": 5.99, "-2": 11.7}, "formation_energy_with_fermi_level_in_mid_gap_eV": 0.76, "growth_for_these_energies": {"chemical_potentials_from_elements_at_0_K_eV": {"C": 0.0}, "in_equilibrium_with": ["the phases into which the crystal would decompose, in its place", "elemental C", "solid CH₄ from the Materials Project", "solid H₂O from the Materials Project", "solid NH₃·H₂O"]}}, "ground_state": {"method": "r²SCAN+rVV10", "program": "our DFT code", "energy_above_hull_meV_per_atom": 150, "magnetic_order": "none"}, "notes_on_the_results": {"notes": ["Charges from +2 to −2 were calculated, in a supercell of 160 atoms whose images lie 9.7 Å apart. There, at one mean-value k-point, away from Γ, VASP relaxed ten defect structures with PBEsol, and then, with r²SCAN+rVV10, the best at each charge that the defect held. A relaxation stops, often at its first step in the second functional, once it is predicted to gain under 4 meV more in the first or 8 meV in the second, and that gain is counted. One that runs out of steps may have up to 50 meV left. The size correction (after Kumagai and Oba) uses a static permittivity of 3.2 to 3.5 by axis. Of two sites it is on the one that is lowest at a charge of 0, by 2.54 eV in PBEsol. Its other charges were started only there, and on another site its levels may differ. Of the 17 sites that C has, only three were calculated.", "Aligned by the mean electrostatic potential, HSE06's valence-band top lies 0.84 eV below r²SCAN+rVV10's, and its conduction-band bottom 0.41 eV above r²SCAN+rVV10's, whose gap is 3.90 eV with the supercell's settings. Unless it is said below, a deep level stays put while those edges move, so its depth changes by that edge's shift.", "The defect is neutral at every Fermi level, with no level in the gap. No negative state was found to be stable in the gap (though the crossing (0/−1) lies only 0.09 eV inside the conduction band).", "At a charge of 0, one H atom nearby moves 2.0 Å, into the empty site, and then has 1 C at 1.10 Å, while 2 other H atoms move 1.2 Å, and 3 atoms have between them formed 1 C–H bond of 1.10 Å and 1 C–C bond of 1.50 Å.", "At a charge of −2 it or the atoms near it can rearrange, but the best such structure that was found misses being stable by 0.64 eV where it comes nearest: one H atom nearby moves 1.6 Å away from the site, and then has 1 C at 1.12 Å, while one other H atom moves 1.3 Å towards the site, and 4 atoms have between them formed 1 C–H bond of 1.12 Å and 1 C–C bond of 1.41 Å.", "By these energies the crystal can't form from H₂, N₂ and O₂ at 1000 K and 1 bar (−0.71 eV for H, −1.03 eV for N and −1.10 eV for O), so, of the growths that its competing phases allow, the one that needs the least of those gases is taken, whether or not it is the best. These energies put the crystal 150 meV per atom above its competing phases of other formulas, so it is taken as level with them, which narrows the chemical potentials' range or fixes them.", "It didn't settle on every site, so a lower one may have been missed.", "No growth is in equilibrium with so unstable a crystal. Its own atoms' chemical potentials are on average 0.15 eV higher than those that are used, and one element's may be many times that, which would shift the formation energies, but not the levels.", "The size correction reaches 1.6 eV, so the energy at a charge of −2 is less sure. Only the nearest neighbours are listed, so longer bonds may be left out. HSE06 often makes so wide a gap too narrow, by a few tenths of an eV or, in the widest, by over 2 eV, so levels may lie further from one edge or both than is given, and one just inside the true gap may be missed. The edges' error also passes into the formation energies of charged states, and of those with a shallow or localised carrier.", "The remaining notes are on the crystal's structure and ground state.", "Its volume ends 6% smaller than in the measured structure from which it began. The calculation leaves out thermal and zero-point expansion."], "on_the_method": {"known_error": "This sort of defect wasn't checked systematically, but donors' levels deeper than 0.1 eV were 0.4 eV from measured ones on average, and anion vacancies' 0.6 eV; formation energies were 0.5 eV off for Schottky and Frenkel pairs, nearly all in halides, and a like calculation of neutral oxygen vacancies was 0.8 eV off."}}, "run_times": {"this_property": ["Our DFT code, r²SCAN single point, 2 runs (80 atoms): 13 s (20 k-points) and 25 s (60 k-points) on 16 vCPUs (AMD EPYC).", "Our DFT code, r²SCAN single point with band energies, 3 runs (80 atoms): from 18 s (20 k-points, bands at 10 k-points) to 29 s (20 k-points, bands at 37 k-points) on 16 vCPUs, summing to 71 s.", "Our DFT code, HSE06 single point with band energies (80 atoms, 9 k-points, bands at 2 k-points): 5.7 min on 16 vCPUs (Intel Xeon).", "Our DFT code, r²SCAN DFPT Γ-point phonons, permittivity and Born charges with their ground state (80 atoms, 20 k-points, further k-points of its own for the field's response): 20 min on 16 vCPUs (Intel Xeon).", "pydefect, finite-size charge corrections, 9 runs: 2 to 3 s each on 4 vCPUs, summing to 23 s.", "Its runs, timed or not, include those on the perfect crystal, and any on an element, but not those behind its hull of competing phases."]}}